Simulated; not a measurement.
{"formula": "YFe", "space_group": "R-3m", "property": "orbital make-up of the electronic states", "method": {"name": "r²SCAN+rVV10, with Löwdin's projections of the states", "program": "our DFT code", "known_error": "In our tests on 61 crystals, our DFT code and VASP agreed within 0.05 eV on a centre and 1 point on a share nine times in ten, but another choice of orbitals often changes a share by 10 to 60% of itself, and typically moves a centre by 0.1 eV, or by 0.3 for an early metal's d and 0.7 for a metal's p."}, "notes": ["Our DFT code projects the states on free atoms' orbitals, made orthogonal by Löwdin's method, and our own script averages over energy, so counts and shares are approximate.", "A shell's centre is the mean energy of the middle 80% of its filled states, over all its element's atoms, and its marks are the means around their 10% and 90% points. Its count includes its share of the bonds, so a formally empty shell has one too.", "Energies are from the Fermi level, and states are counted down to −12 eV, or −17 for Y 4d. A shell may have gaps between its marks, so its centre is a mean and needn't be a level. Weight in a distant band can pull a mark far out, and the centre too.", "Densities of states are of both spins, and are converged to about 5%, except beside narrow peaks and in dips. Those at the Fermi level are averaged over about 0.1 eV, so beside a steep edge they take in its tail.", "The rest of the states lies in shells that aren't named, such as most elements' outer s, or in no orbital, as between the atoms. Most metals' empty p shells aren't projected on, so their neighbours' counts and shares take in part of that weight.", "The d shell of Y is wide enough to take in part of the neighbours' states, so its weight in the filled states and at the Fermi level can be too high.", "The remaining notes are on the crystal's structure and ground state.", "r²SCAN puts the magnetic metals Cr, Fe and Co too low in energy beside many of their compounds, so one that has been made can seem unstable, most of all where that element is among its competing phases.", "r²SCAN+rVV10 can give a metal moments that are too large, or that the real one lacks, and can choose the wrong order."], "caution": "The crystal's structure or ground state is in some doubt; see the notes after the results.", "structure": {"cell": {"a": 4.003, "c": 19.921}, "sites": [["Y", "6c", 0, 0, 0.0911], ["Fe", "6c", 0, 0, 0.3249]], "relaxed_in": "r²SCAN+rVV10", "starting_structure": "a calculated one, made by putting other elements into a structure from the Materials Project or the Crystallography Open Database and relaxing it with the learned potential PET-OMat"}, "values": {"filled_shells": {"Y 4d": {"electrons_per_atom": 2.1, "centre_eV": -1.61, "lower_mark_eV": -3.4, "upper_mark_eV": -0.4}, "Fe 3d": {"electrons_per_atom": 6.9, "centre_eV": -2.04, "lower_mark_eV": -3.5, "upper_mark_eV": -0.6}}, "states_at_the_fermi_level_per_eV_per_atom": 0.86, "mean_states_per_eV_per_atom_in_ranges_from_the_fermi_level": {"−1.5 to 0 eV": 1.39, "−0.3 to 0 eV": 1.03, "0 to 0.3 eV": 0.76, "0 to 1.5 eV": 0.93}, "shares_at_the_fermi_level_percent": {"Fe 3d": 44, "Y 4d": 38, "the rest": 17}, "states_at_the_fermi_level_per_eV_per_atom_of_its_element": {"Y 4d": 0.66, "Fe 3d": 0.76}}, "ground_state": {"method": "r²SCAN+rVV10", "program": "our DFT code", "energy_above_hull_meV_per_atom": 170, "magnetic_order": "ferromagnetic"}, "notes_on_the_results": {"notes": ["Within 1.5 eV of the Fermi level the density of states, per eV and atom and averaged over about 0.1 eV, is highest (2.29) at −1.05 eV. It stays above half of that from −1.83 to −0.68 eV, which reaches beyond those 1.5 eV. Within 1.5 eV of the Fermi level it is lowest (0.72) at −0.40 eV.", "The remaining notes are on the crystal's structure and ground state.", "Another structure of this formula, one built by analogy in space group Pnma, lies 35 meV per atom below the crystal."]}, "run_times": {"this_property": ["Our DFT code, r²SCAN+rVV10 single point with density of states (4 atoms, 10×10×10 k-mesh, 19×19×19 k-mesh for the density of states, spin-polarised): 39 s on 16 vCPUs (AMD EPYC)."]}}